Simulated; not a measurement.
{"formula": "Mg4PdCu3", "space_group": "P4/mmm", "property": "optical response and colour of a metal", "method": {"name": "r²SCAN", "program": "dft", "known_error": "In our tests on 21 metals, its reflectance near 633 nm missed the measured one by 4 percentage points in the median, but by 19 to 28 in copper, TiN and AuAl₂, and in an earlier test by 38 in VN."}, "notes": ["The spectrum is that of independent particles, without local fields or spin–orbit coupling. The free electrons' damping isn't calculated, but taken as 0.1 eV. The transitions between bands are smeared by 0.1 eV, and their lifetimes, which would smooth peaks and dips, are left out.", "A reflectance is a flat surface's at normal incidence, and the colour is that of its mirror reflection in daylight. They and ε are means over polarisations. The film is free-standing and has that mean ε, and the sunlight is AM1.5G. The sphere is far smaller than the wavelength, and a value for a range is a mean over photon energy.", "r²SCAN puts the filled d bands of Cu too high, so any transitions from them begin too low, in a true metal by some tenths of an eV.", "The lowest plasmon is taken as the first energy at which ε₁ rises through zero with an ε₂ under 2, or under 5 if that zero is sharp. The strongest peak of energy loss can lie far higher. Over 8 eV ε₁ often grazes zero, so the plasmon can be many eV wide, and another zero could have counted. Its energy hasn't been tested against measurement."], "structure": {"cell": {"a": 4.411, "c": 6.31}, "sites": [["Mg", "4i", 0, 0.5, 0.251], ["Pd", "1a", 0, 0, 0], ["Cu", "1b", 0, 0, 0.5], ["Cu", "1c", 0.5, 0.5, 0], ["Cu", "1d", 0.5, 0.5, 0.5]], "relaxed_in": "r²SCAN", "starting_structure": "a calculated one from the Alexandria database"}, "values": {"unscreened_plasma_energy_of_free_electrons_eV": 8.03, "least_unscreened_plasma_energy_over_polarisations_eV": 7.91, "polarisation_of_plasmon_and_onset": "none, as they are those of the mean ε", "lowest_plasmon_eV": 11.95, "interband_onset_eV": null, "reflectance_percent": {"450 nm": 72, "550 nm": 73, "633 nm": 73, "650 nm": 75}, "permittivity_at_633_nm": {"ε1": -14, "ε2": 12}, "interband_ε2": {"0.5 eV": 49, "0.75 eV": 40, "1 eV": 12, "1.25 eV": 6.8, "1.5 eV": 7.1, "2 eV": 11, "3 eV": 5.8, "5 eV": 3.8}, "plasmonic_quality_−ε1/ε2_at_633_nm": 1.2, "colour_CIELAB": {"L*": 88, "a*": -1, "b*": 1, "C*": 1}, "sunlight_absorbed_by_an_opaque_piece_percent": 18, "daylight_through_a_10_nm_film_percent": 29, "width_of_hyperbolic_range_eV": 0.0, "absorption_of_a_small_sphere_in_water_um2_per_um3": {"400 to 700 nm": 19, "700 to 1350 nm": 2.2}, "mean_interband_ε2_from_800_to_2500_nm": 21}, "ground_state": {"method": "r²SCAN", "program": "dft", "energy_above_hull_meV_per_atom": 48, "magnetic_order": "none"}, "notes_on_the_results": {"notes": ["The free electrons' plasma energy is 8.03 eV (8.1 across c and 7.9 along c). With the transitions between bands, the lowest plasmon lies at 11.95 eV, where the mean ε₁ rises through zero and ε₂, with the free electrons' part, is 1.1.", "Up to 8 eV, the mean ε₂ of the transitions between bands has a local peak of 12 at 2.1 eV. It is already over 1 at 0.3 eV, the lowest energy that is looked at, so no onset is given. A clear window, in which it stays under 1 just above the plasmon, is looked for only where the plasmon lies under 5 eV.", "At 633 nm, depending on the polarisation, it reflects 74% across c and 71% along c, a contrast of 3 points.", "The absorption of a small sphere of it in water has no strong, clear peak between 0.5 and 5 eV, but rises to 138 μm² per μm³ by 5 eV. The sphere's plasmon needs ε₁ near −3.5 and a small ε₂."]}, "run_times": {"this_property": ["r²SCAN single point with independent-particle optics (8 atoms, 490 k-points, 245-point k-mesh for the optics, 103 bands, k·p interpolation between the k-points): 63 s on 4 vCPUs (AMD EPYC)."]}}